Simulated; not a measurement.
{"formula": "Ba4Ga4SnSe12", "space_group": "P-42_1c", "property": "relaxed structure and ground state", "method": {"name": "PBE", "program": "dft", "in_general": "The crystal is relaxed with density functional theory in a plane-wave PAW code, using PBE, a GGA functional, with spin. DFT starts from a learned potential's guess (PET-MAD or PET-OMat) where that lies near the starting structure, and from the starting structure too where the guess goes far. A few collinear magnetic orders are tried wherever a moment survives, and the relaxation keeps the starting symmetry unless such an order lowers it. All this is at 0 K, for perfectly ordered crystals, without zero-point energy, spin–orbit coupling, a Hubbard U or long-range dispersion forces."}, "values": {"volume_Å3_per_atom": 30.23, "density_g_per_cm3": 4.96, "formation_energy_eV_per_atom": -1.191, "band_gap_eV": 1.33, "least_direct_gap_eV": 1.33, "magnetic_order": "none"}, "structure": {"cell": {"a": 13.925, "c": 6.549}, "sites": [["Ba", "8e", 0.019, 0.3076, 0.4562], ["Ga", "8e", 0.1422, 0.7554, 0.955], ["Sn", "2a", 0, 0, 0], ["Se", "8e", 0.0142, 0.6409, 0.9582], ["Se", "8e", 0.0939, 0.8939, 0.746], ["Se", "8e", 0.1936, 0.7922, 0.3036]], "relaxed_in": "PBE", "starting_structure": "a measured one from the Crystallography Open Database", "before_relaxation": {"space_group": "P-42_1c", "cell": {"a": 13.607, "c": 6.509}, "sites": [["Ba", "8e", 0.0213, 0.3015, 0.4539], ["Ga", "8e", 0.1412, 0.7594, 0.9468], ["Sn", "2a", 0, 0, 0], ["Se", "8e", 0.0125, 0.6402, 0.9571], ["Se", "8e", 0.0877, 0.899, 0.7508], ["Se", "8e", 0.1962, 0.793, 0.2931]]}}, "measured": ["Measured at 153 K: a = 13.607 Å and c = 6.509 Å (Yin et al., Dalton Transactions, 2014; COD 7033349). The relaxed volume is 5.4% larger. In the measured cell, the relaxed fractional coordinates put every atom within 0.12 Å of its measured place. One Sn atom's 4 nearest Se in the measured crystal lie at a mean of 2.44 Å, and in the relaxed one the same atoms lie at a mean of 2.58 Å. Either the calculation or the measurement may be at fault, since published coordinates are often much less sure than the cell."], "notes_on_the_results": {"notes": ["Relaxed Ba₄Ga₄SnSe₁₂: space group P-42_1c, 42 atoms in the primitive cell, 30.23 Å³ per atom, 4.96 g/cm³", "Neighbours: Ba has 8 Se at 3.33 to 3.73 Å [1 more Se at 4.35 Å]. Ga has 4 Se at 2.39 to 2.47 Å [GaSe₄ tetrahedron, angles 102 to 116°]. Sn has 4 Se at 2.58 Å [SnSe₄ tetrahedron, angles 100 to 115°]. Se1 has 1 Ga at 2.39 Å and 4 Ba at 3.33 to 3.40 Å. Se2 has 1 Ga at 2.46 Å, 1 Sn at 2.58 Å (Ga–Se–Sn 103°) and 2 Ba at 3.48 and 3.73 Å. Se3 has 2 Ga at 2.45 and 2.47 Å (107° apart) and 2 Ba at 3.42 and 3.45 Å. The shortest Ba–Ga distance is 3.88 Å, Ga–Sn 3.95 Å and Ga–Ga 3.96 Å.", "Formation energy: −1.191 eV per atom, from bcc Ba (space group Im-3m), α-Ga (space group Cmce), grey Sn (space group Fd-3m) and trigonal Se (space group P3_121).", "Magnetism: no moments survive from a start with parallel spins.", "Band gap (PBE): 1.33 eV, direct, at Γ."]}, "run_times": {"this_calculation": ["The learned potential PET-MAD, first guess at the structure, which DFT may not use (42 atoms): 18 s on 4 vCPUs (AMD EPYC).", "PBE single point, 2 runs (42 atoms): 54 s (8 k-points, spin-polarised) and 70 s (32 k-points) on 4 vCPUs (AMD EPYC).", "PBE relaxation (42 atoms, 8 k-points, 7 steps): 27 s on 16 vCPUs (Intel Xeon).", "PBE single point with band energies (42 atoms, 8 k-points, bands at 46 k-points): 57 s on 16 vCPUs (AMD EPYC).", "PBE single point with band energies (42 atoms, 8 k-points, bands at 5 k-points): 42 s on 4 vCPUs (AMD EPYC).", "Together these used 35 vCPU-minutes."]}}